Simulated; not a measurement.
{"formula": "CdSbS2Br", "space_group": "C2/m", "property": "Bader charges", "method": {"name": "r²SCAN, with Bader's analysis of the density", "program": "our DFT code", "known_error": "In our tests on over 100 crystals, our DFT code's and VASP's mean charges of an element differed by 0.01 e in the median, and by about 0.3 e at most, in perchlorates, where our DFT code's match a calculation with all the electrons."}, "notes": ["Sites are numbered by element in the order of the structure's list, and are given only where an element's atoms differ by 0.05 e or more.", "A Bader charge is not an oxidation state: in a salt it's usually smaller, and in an alloy it also counts how the atoms share the space.", "Our own script averages the atoms' charges, and gives any maximum of the density on a bond between two like atoms of a non-metal or metalloid to those atoms.", "The values leave out spin–orbit coupling.", "The remaining notes are on the crystal's structure and ground state.", "The gap in r²SCAN is typically 20 to 30% too narrow, by our tests."], "values": {"mean_charges_e": {"Cd": 1.05, "Sb": 1.31, "S": -0.88, "Br": -0.59}, "charges_of_unlike_sites_e": {"Cd1": 1.02, "Cd2": 1.08, "S1": -0.86, "S2": -0.91}, "mean_basin_volumes_Å3": {"Cd": 17.0, "Sb": 22.7, "S": 26.2, "Br": 34.4}}, "structure": {"cell": {"a": 13.068, "b": 3.941, "c": 9.822, "beta": 91.62}, "sites": [["Cd", "2a", 0, 0, 0], ["Cd", "2c", 0, 0, 0.5], ["Sb", "4i", 0.2886, 0, 0.1847], ["S", "4i", 0.0839, 0, 0.7609], ["S", "4i", 0.3548, 0, 0.9505], ["Br", "4i", 0.3662, 0, 0.5741]], "relaxed_in": "r²SCAN", "starting_structure": "a measured one from the Crystallography Open Database"}, "ground_state": {"method": "r²SCAN", "program": "our DFT code", "energy_above_hull_meV_per_atom": 0, "magnetic_order": "none"}, "run_times": {"this_property": ["Our DFT code, r²SCAN single point with Bader charges (10 atoms, 160 k-points): 20 s on 4 vCPUs (AMD EPYC)."]}}